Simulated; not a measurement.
{"formula": "YS", "space_group": "Fm-3m", "property": "sound speeds, the Debye temperature, and rough estimates of the thermal conductivity", "method": {"name": "Christoffel's equation for sound, starting from the crystal as relaxed in MS2", "program": "VASP 6.6.1", "run_in": "MS2", "by_quantity": ["Debye temperature, longitudinal speed of sound, transverse speed of sound: MS2, from the elastic constants"], "in_general": "The elastic constants, from strained cells in the ground state's own method, give the speeds and the Debye temperature. Cahill's model gives the conductivity of a glass, and Slack's formula a rough one for the crystal, with no scattering calculated and the anharmonicity guessed from Poisson's ratio. In our test on 51 measured crystals, with r²SCAN's elastic constants, Slack's was typically off by a factor of 2.6, either way. The ground state's own program gives the stresses. Our own scripts fit the elastic constants to them, and apply the published formulas."}, "values": {"longitudinal_sound_speed_of_a_polycrystal_in_km/s": 5.84, "shear_sound_speed_of_a_polycrystal_in_km/s": 3.13, "Debye_mean_of_the_sound_speeds_in_km/s": 3.28, "highest_sound_speed_in_any_direction_in_km/s": 7.21, "lowest_sound_speed_in_any_direction_in_km/s": 2.24, "acoustic_impedance_of_a_polycrystal_in_MRayl": 28.0, "Debye_temperature_from_the_elastic_constants_in_K": 354, "least_lattice_thermal_conductivity_at_300_K_by_Cahill's_model_in_W/(m_K)": 0.79, "lattice_thermal_conductivity_at_300_K_by_Slack's_formula_in_W/(m_K)": null}, "structure": {"cell": {"a": 5.512}, "sites": [["Y", "4a", 0, 0, 0], ["S", "4b", 0.5, 0.5, 0.5]], "relaxed_in": "MS2", "starting_structure": "a measured one from the Crystallography Open Database"}, "notes_on_the_results": {"notes": ["Sound, from the elastic constants by VASP's MS2: in a polycrystal 5.84 km/s lengthwise and 3.13 in shear, from a bulk modulus of 101 GPa, a shear modulus of 47.1 GPa and a density of 4.80 g/cm³. Its acoustic impedance is 28.0 MRayl.", "The three waves' speeds in km/s are 7.21, 2.24 and 2.24 along a. Over all directions they range from 2.24 to 7.21.", "Debye temperature: 354 K, from a mean speed of 3.28 km/s, which is over the single crystal's directions and weights the slowest waves most.", "Cahill's model gives 0.79 W/(m K) at 300 K for the conductivity that its lattice would have as a glass, which is roughly the least that it could have.", "In MS2 it is a metal, whose electrons carry and scatter heat, so Slack's estimate is left out."]}, "run_times": {"this_calculation": ["The learned potential PET-OMat, finite-difference Hessian to precondition DFT's relaxation, 2 runs (2 atoms): 1 s each on 4 vCPUs (AMD EPYC).", "VASP, MS2 relaxation in a fixed cell for the elastic constants, 2 runs (2 atoms, 21×21×21 k-mesh, 1 step): 3.4 min each on 16 vCPUs (AMD EPYC).", "Together these used 1.8 vCPU-hours."]}}